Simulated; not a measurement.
{"formula": "Rb2ZrSe3", "space_group": "Cmcm", "property": "effective masses", "method": {"name": "r²SCAN+rVV10 without spin–orbit coupling or phonons, as the bare bands' conductivity masses, averaged over each edge's carriers at 300 K", "program": "The DFT code and BoltzTraP2 26.3.1", "known_error": "In our tests against HSE06 with spin–orbit coupling, r²SCAN's mean masses were 8% off for the electrons of 12 semiconductors and 13% off for the holes of nine, which were mostly too light."}, "notes": ["A carrier's mass is the harmonic mean over directions.", "The distance to the next band is the least at one k-point, among the states within 0.1 eV of the edge.", "Coordinates of k are in the reciprocal axes of the conventional cell.", "The remaining notes are on the crystal's structure and ground state.", "The gap in r²SCAN+rVV10 is typically 20 to 30% too narrow, by our tests."], "caution": "The crystal's structure or ground state is in some doubt; see the notes after the results.", "structure": {"cell": {"a": 12.544, "b": 9.136, "c": 7.108}, "sites": [["Rb", "8g", 0.1562, 0.1674, 0.25], ["Zr", "4c", 0, 0.5857, 0.25], ["Se", "4c", 0, 0.8562, 0.25], ["Se", "8e", 0.3557, 0, 0]], "relaxed_in": "r²SCAN+rVV10", "starting_structure": "a calculated one from the Alexandria database"}, "values": {"electron_mass_mₑ": 0.71, "electron_masses_by_direction_mₑ": {"along c": 0.27, "along a": 2.8, "along b": 7.2}, "electron_density_of_states_mass_mₑ": 1.4, "effective_density_of_conduction_states_at_300_K_per_cm3": 4.2e+19, "conduction_bottom_at": "zone-boundary point k = (1, 0, 0)", "distance_to_the_next_conduction_band_eV": 0.9, "hole_mass_mₑ": 0.63, "hole_masses_by_direction_mₑ": {"along c": 0.26, "along b": 1.3, "along a": 19}, "hole_density_of_states_mass_mₑ": 1.5, "effective_density_of_valence_states_at_300_K_per_cm3": 4.4e+19, "valence_top_at": "zone-boundary point k = (1, 0, 0)", "distance_to_the_next_valence_band_eV": 0.13}, "ground_state": {"method": "r²SCAN+rVV10", "program": "dft", "energy_above_hull_meV_per_atom": 0, "magnetic_order": "none"}, "notes_on_the_results": {"notes": ["The remaining notes are on the crystal's structure and ground state.", "Learned potentials relaxed some other structures of this formula and put them higher, and DFT didn't calculate them, so one may still be lower."]}, "run_times": {"this_property": ["r²SCAN+rVV10 single point with band energies, 6 runs (12 atoms, 24 k-points): from 6 s (bands at 32 k-points) to 47 s (bands at 320 k-points) on 16 vCPUs, summing to 1.8 min.", "BoltzTraP2, band interpolation and Boltzmann transport (12 atoms, 4 bands, 426 irreducible k-points): 15 s on 4 vCPUs (AMD EPYC).", "Together these used 29 vCPU-minutes."]}}